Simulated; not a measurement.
{"formula": "Pt2InSi2", "space_group": "C2/m", "property": "Bader charges", "method": {"name": "r²SCAN, with Bader's analysis of the density", "program": "our DFT code", "known_error": "In our tests on over 100 crystals, our DFT code's and VASP's mean charges of an element differed by 0.01 e in the median, and by about 0.3 e at most, in perchlorates, where our DFT code's match a calculation with all the electrons."}, "notes": ["A Bader charge is not an oxidation state: in a salt it's usually smaller, and in an alloy it also counts how the atoms share the space.", "Our own script averages the atoms' charges, and gives any maximum of the density on a bond between two like atoms of a non-metal or metalloid to those atoms.", "Electrons between the atoms, as in an electride, count as an atom's unless the density has a maximum there.", "The values leave out spin–orbit coupling."], "values": {"mean_charges_e": {"Pt": -1.21, "In": 0.85, "Si": 0.78}, "mean_basin_volumes_Å3": {"Pt": 21.4, "In": 17.5, "Si": 12.7}}, "structure": {"cell": {"a": 5.637, "b": 6.845, "c": 4.819, "beta": 112.81}, "sites": [["Pt", "4g", 0, 0.2082, 0], ["In", "2c", 0, 0, 0.5], ["Si", "4i", 0.3994, 0, 0.2274]], "relaxed_in": "r²SCAN", "starting_structure": "a calculated one from the Alexandria database"}, "ground_state": {"method": "r²SCAN", "program": "our DFT code", "energy_above_hull_meV_per_atom": 73, "magnetic_order": "none"}, "run_times": {"this_property": ["Our DFT code, r²SCAN single point with Bader charges (5 atoms, 1,089 k-points): 24 s on 4 vCPUs (AMD EPYC)."]}}